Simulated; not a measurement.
{"formula": "HfZrS4", "space_group": "C2/m", "property": "one free layer's structure and bands, and the energy to peel it off the crystal", "method": {"name": "r²SCAN+rVV10, with HSE06 for the gap that is marked so", "program": "dft", "known_error": "In our tests its exfoliation energies lay within the wide scatter of measurements for three crystals and 35% under the one measurement for a fourth, the gaps of 11 monolayers were on average a fifth narrower than tunnelling spectra give on a substrate (which itself narrows them), and the ionisation energies of three dichalcogenides were within 0.15 eV of the usual values on a substrate, so that with the narrow gaps their affinities came out 0.4 to 0.6 eV too large, while wide-gap BN's ionisation energy was 1.5 eV too small. Those tests were all without HSE06."}, "notes": ["The layer's other figures leave out spin–orbit coupling.", "The shortest contact between the crystal's layers is S–S.", "The layer was relaxed with about 14 Å of vacuum between its images, keeping its symmetry, and wasn't tested for distortions or unstable vibrations. Its cell is converged to about 0.3% by its stress, with any steps made between relaxations in fixed cells.", "The space group and the ground state are the bulk crystal's, as are the sizes of the errors in the later notes, though their warnings about the method hold for the layer too.", "The remaining notes are on the crystal's structure and ground state.", "The gap in r²SCAN+rVV10 is typically 20 to 30% too narrow, by our tests."], "caution": "Some of these results are doubtful; see the notes after them.", "structure": {"free_layer": {"layer_group_in_its_standard_setting": "p2/m11", "cell": {"a": 3.655, "b": 6.333, "gamma": 90.0}, "columns": ["element", "x", "y", "height_Å"], "atoms": [["Hf", 0.0, 0.0, 0.0], ["Zr", 0.5, 0.5, 0.0], ["S", 0.0, 0.6695, -1.441], ["S", 0.5, 0.1639, -1.437], ["S", 0.5, 0.8361, 1.437], ["S", 0.0, 0.3305, 1.441]], "relaxed_in": "r²SCAN+rVV10"}, "bulk_crystal": {"cell": {"a": 12.184, "b": 3.655, "c": 6.333, "beta": 99.98}, "sites": [["Hf", "2a", 0, 0, 0], ["Zr", "2d", 0, 0.5, 0.5], ["S", "4i", 0.1201, 0, 0.3706], ["S", "4i", 0.3804, 0, 0.1241]], "relaxed_in": "r²SCAN+rVV10", "starting_structure": "a calculated one from the Alexandria database"}}, "values": {"exfoliation_energy_meV_per_Å2": 16.0, "exfoliation_energy_meV_per_atom": 62, "exfoliation_energy_from_a_better_stacking_meV_per_Å2": 17.9, "layer_band_gap_eV": 1.52, "layer_gap_is_direct": null, "layer_least_direct_gap_eV": 1.54, "layer_least_direct_gap_at": "Γ", "layer_band_gap_hse06_eV": 2.02, "layer_band_gap_with_spin_orbit_eV": 1.47, "layer_ionisation_energy_eV": 6.75, "layer_electron_affinity_eV": 5.23, "layer_magnetic_order": "none", "layer_thickness_between_outermost_nuclei_Å": 2.88, "layer_strain_when_freed_percent": 0.0, "layer_spacing_in_the_crystal_Å": 6.0, "shortest_contact_between_layers_Å": 3.77}, "ground_state": {"method": "r²SCAN+rVV10", "program": "dft", "energy_above_hull_meV_per_atom": 8, "magnetic_order": "none"}, "notes_on_the_results": {"notes": ["By an estimate from runs of rigid layers, the crystal would gain 1.9 meV/Å² by sliding its layers to another stacking.", "The layer's gap comes out indirect, with its valence top at Γ and its conduction bottom at S, but by under 0.1 eV, too little for the method to settle.", "In HSE06, by the DFT code, at the same positions and without spin–orbit coupling, the layer's gap is 2.02 eV, direct or nearly so. The crystal's gap in HSE06 is 1.65 eV.", "In the DFT code's r²SCAN+rVV10, the layer's gap is 1.47 eV with spin–orbit coupling and 1.52 eV without."]}, "run_times": {"this_property": ["r²SCAN+rVV10 single point, 12 runs (6 atoms): from 8 s (16 k-points, cell with vacuum) to 19 s (140 k-points) on 4 vCPUs (AMD EPYC), summing to 2.7 min.", "r²SCAN+rVV10 relaxation in a fixed cell (6 atoms, 28 k-points, cell with vacuum, 3 steps): 19 s on 4 vCPUs (AMD EPYC).", "r²SCAN+rVV10 single point with band energies, 2 runs (6 atoms, bands at 68 k-points, cell with vacuum): 8 s (24 k-points) and 10 s (28 k-points) on 16 vCPUs (AMD EPYC).", "r²SCAN+rVV10 single point with band energies, 2 runs (6 atoms, bands at 21 k-points, cell with vacuum): 11 s (24 k-points) and 12 s (28 k-points) on 4 vCPUs (AMD EPYC).", "HSE06 single point with band energies, 2 runs (6 atoms): 19 s (135 k-points, bands at 4 k-points) and 20 s (30 k-points, bands at 3 k-points) on 16 vCPUs (AMD EPYC).", "r²SCAN+rVV10+SOC single point with band energies (6 atoms, 16 k-points, bands at 12 k-points, cell with vacuum): 17 s on 16 vCPUs (AMD EPYC).", "Together these used 33 vCPU-minutes."]}}